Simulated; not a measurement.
{"formula": "C10H8N14Zn", "space_group": "P-1", "property": "surface energy and band edges", "of": {"face": "(0 1 0)", "termination": "N (out of 3 N), with N (out of HN2) at 0.31 Å, half a plane of H at 0.64 Å, HN (out of HN2) at 0.99 Å, 2 N (out of 3 N) at 1.35 Å and H at 1.59 Å beneath it as cut"}, "method": {"name": "r²SCAN+rVV10 on a slab, with HSE06 for the band edges that are marked so", "program": "dft", "known_error": "In our tests on ten faces, ionisation energies were on average 0.4 eV off in HSE06 and 0.8 in r²SCAN, and up to 1.1 and 1.7 too low (MgO), and seven faces' affinities 0.3 and 0.4 eV off on average, and up to 0.9 and 1.2; the surface energy is untested."}, "notes": ["The band edges are the crystal's own, and leave out the face's states in the gap.", "Layers, chains or molecules can stay where they began, with forces under the limit, so the outer atoms' moves are unsure.", "The cut isn't flat, but goes round some atoms.", "The cut breaks no bond between nearest neighbours.", "The slab is bare and stoichiometric. A learned potential (PET-OMat) chose its cut, and r²SCAN+rVV10 relaxed it from the crystal's own positions, with its middle held. A reconstruction may have been missed.", "The remaining notes are on the crystal's structure and ground state.", "r²SCAN makes azides too stable beside N₂. So an azide can seem stable though the real one would release energy by giving off N₂.", "The gap in r²SCAN+rVV10 is typically 20 to 30% too narrow, by our tests."], "caution": "Some of these results are doubtful; see the notes after them.", "structure": {"cell": {"a": 8.083, "b": 8.125, "c": 11.707, "alpha": 109.82, "beta": 90.24, "gamma": 99.67}, "sites": [["Zn", "2i", 0.2007, 0.0178, 0.4808], ["C", "2i", 0.1561, 0.0573, 0.1217], ["C", "2i", 0.1666, 0.0018, 0.2202], ["C", "2i", 0.1698, 0.2388, 0.1427], ["C", "2i", 0.1951, 0.3576, 0.2627], ["C", "2i", 0.2036, 0.2883, 0.3549], ["C", "2i", 0.2583, 0.7466, 0.5963], ["C", "2i", 0.2909, 0.0285, 0.7372], ["C", "2i", 0.3177, 0.6792, 0.6787], ["C", "2i", 0.3505, 0.9744, 0.8268], ["C", "2i", 0.3649, 0.7966, 0.797], ["N", "2i", 0.026, 0.1765, 0.5803], ["N", "2i", 0.0559, 0.2924, 0.6773], ["N", "2i", 0.0852, 0.4051, 0.7705], ["N", "2i", 0.1599, 0.2882, 0.0397], ["N", "2i", 0.1734, 0.4476, 0.0534], ["N", "2i", 0.1847, 0.5855, 0.0492], ["N", "2i", 0.1892, 0.1143, 0.3354], ["N", "2i", 0.2465, 0.918, 0.6231], ["N", "2i", 0.3466, 0.8274, 0.3639], ["N", "2i", 0.4089, 0.2387, 0.5658], ["N", "2i", 0.4279, 0.7479, 0.8901], ["N", "2i", 0.4419, 0.5919, 0.8681], ["N", "2i", 0.464, 0.4561, 0.8632], ["N", "2i", 0.469, 0.7959, 0.3998], ["H", "2i", 0.1386, 0.9615, 0.0302], ["H", "2i", 0.1586, 0.8623, 0.2069], ["H", "2i", 0.208, 0.5, 0.2833], ["H", "2i", 0.2235, 0.3741, 0.4494], ["H", "2i", 0.2189, 0.662, 0.5034], ["H", "2i", 0.2805, 0.1662, 0.7567], ["H", "2i", 0.3288, 0.5402, 0.6515], ["H", "2i", 0.388, 0.0683, 0.9174]], "relaxed_in": "r²SCAN+rVV10", "starting_structure": "a measured one from the Crystallography Open Database", "slab": {"atoms": 198, "thickness_A": 22.6, "surface_cell": {"a": 8.08, "b": 11.71, "gamma": 89.8}}}, "values": {"surface_energy_J_per_m2": null, "ionisation_energy_eV": 5.65, "electron_affinity_eV": 2.9, "ionisation_energy_hse06_eV": 6.15, "electron_affinity_hse06_eV": 2.45, "gap_at_face_eV": 2.56, "filled_surface_states_above_valence_top_eV": 0.18, "tensile_surface_stress_averaged_over_directions_N_per_m": 0.1, "outer_atoms_move_out_from_slab_middle_A": {"N": 0.0}}, "ground_state": {"method": "r²SCAN+rVV10", "program": "dft", "energy_above_hull_meV_per_atom": 377, "magnetic_order": "none"}, "notes_on_the_results": {"notes": ["Relaxed in a learned potential, the crystal would itself distort in this face's cell. That may have lowered the surface energy by up to 0.04 J/m², so it isn't given as a value. The slab's free planes may have distorted too, so its other values are less sure."]}, "run_times": {"this_property": ["The learned potential PET-OMat, first guess at the structure, which DFT may not use (66 atoms): 59 s on 4 vCPUs (AMD EPYC).", "The learned potential PET-OMat, screening and relaxations of candidate slabs, 6 runs: from 9 s (at most 128 atoms) to 37 min (at most 200 atoms, 12 faces) on 16 vCPUs, summing to 60 min.", "r²SCAN+rVV10 relaxation in a fixed cell, 6 runs (4 k-points, cell with vacuum): from 27 s (66 atoms, 6 steps) to 7.5 min (198 atoms, 18 steps) on 16 vCPUs (Intel Xeon), summing to 17 min.", "r²SCAN+rVV10 single point, 12 runs: from 10 s (66 atoms, 4 k-points, cell with vacuum) to 66 s (132 atoms, 4 k-points, cell with vacuum) on 16 vCPUs (Intel Xeon), summing to 7.9 min.", "r²SCAN+rVV10 single point with band energies, 5 runs: from 12 s (66 atoms, 12 k-points, bands at 1 k-point) to 3.1 min (198 atoms, 4 k-points, bands at 14 k-points, cell with vacuum) on 16 vCPUs (Intel Xeon), summing to 8.0 min.", "HSE06 single point with band energies (66 atoms, 12 k-points, bands at 1 k-point): 50 s on 32 vCPUs (Intel Xeon).", "HSE06 single point, 3 runs (4 k-points, cell with vacuum): from 68 s (66 atoms) to 5.3 min (132 atoms) on 16 vCPUs (Intel Xeon), summing to 9.0 min.", "Together these used 28 vCPU-hours.", "These runs were for 3 cuts of its faces together."]}}